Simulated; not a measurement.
{"subject": "Diffusion of one Ti adatom on Cu(110) under 3% of biaxial tension", "series": ["Adatoms on Cu(110) under 3% of biaxial tension, in which the adatom changes", "Ti adatoms on Cu(110), under strain, in which the biaxial strain changes"], "substrate": "The cell has Cu₈₄ and one adatom, in 10.37 × 11.00 Å at 90°, and is 23.1 Å high. It was cut from the fcc crystal (a = 3.561 Å in r²SCAN+rVV10), with close-packed rows along x, and its lowest 36 atoms are held. The clean slab was relaxed in each semilocal method, also from one random shake, which found nothing lower by over 0.02 eV. No other reconstruction was tried, whatever the real face does.", "method": {"r²SCAN+rVV10": "Plane-wave PAW in the DFT code, with a cutoff of 450 eV (the middle of a smooth one), 3 × 3 k-points centred on Γ, Gaussian smearing of 0.15 eV extrapolated to zero, and a dipole correction. Spin is collinear, with a free moment. Each site and saddle is converged to 0.03 eV/Å on DFT's own forces, and each saddle's DFT curvature along its path is negative or nearly zero, unless a doubt says otherwise. Forces had an SCF tolerance of 1e-6 eV an atom, which is looser than the default. Each energy had the default, and the program's search for lower electronic states.", "PBEsol": "Converged in the same way at its own lattice constant (+0.1%), with a cutoff of 420 eV. It had a search of its own, from r²SCAN+rVV10's paths.", "RPBE": "Converged in the same way at its own lattice constant (+3.2%), with a cutoff of 420 eV. It had a search of its own, from r²SCAN+rVV10's paths.", "search": "The learned potential PET-MAD-S v1.6.0 and then PET-OMat-S v1.0.0, corrected to this case's 24 r²SCAN+rVV10 points, proposed the structures. From 7 unlike places it found 1 site and traced 2 paths between sites, and 3 exchanges with one surface atom, of which DFT followed the lowest if it came within about 0.6 eV of the hops. Every energy here is DFT's, but which sites a saddle joins, and the stability of each point in other directions, rest on that corrected potential.", "left_out": "The energies have no zero-point or thermal part, and no spin–orbit coupling. The cell is neutral, and the surface has no defects but those named."}, "known_errors": ["No measurement on a strained, capped, alloyed or partly covered metal was compared. Against 87 measured barriers on flat faces, mostly of metals, r²SCAN+rVV10's median error is 26% (0.08 eV), more often too high than too low, which misses our mark of 20%. Between cases that share an adatom or a substrate and differ by over 0.1 eV, it has the right order in 169 of 186 pairs, with a mean error of 47% of the mean difference. The measurements have errors too, and those of different laboratories sometimes differ severalfold. On the 67 that all three have, the median errors are 25% in r²SCAN+rVV10, 26% in PBEsol and 19% in RPBE.", "Against 26 measured adsorption energies of metal atoms, nearly all on metals, r²SCAN+rVV10's median error is 26% (0.53 eV; always guessing the measured median gives 15%), and it binds too strongly in 21. That misses our mark of 10%.", "A harder search from other starts, begun on another potential, was made for 24 random cases of this sort. It changed none of 31 barriers by over 0.03 eV, and 2 more had a value in only one of the searches. Rearranged structures are only met by chance, and it met one over 0.1 eV below the usual search's lowest in 1 of those cases. In one its lowest site was 1.6 eV (20%) higher.", "In 15 random cases on flat metals, two more layers with a finer k-mesh and more vacuum changed barriers by a mean of 0.01 eV (2% of their mean size) and at most 0.03 eV, and adsorption energies by a mean of 0.04 eV (1% or less of their mean size) and at most 0.14 eV. In 1 case the larger cell gave no barrier. In one more the two cells' lowest sites were unlike structures, 2.8 eV apart.", "In 11 random cases on flat metals, a wider cell changed barriers by a mean of 0.01 eV (3% of their mean size) and at most 0.07 eV, and adsorption energies by a mean of 0.04 eV (1% of their mean size) and at most 0.11 eV. In one more the two cells' lowest sites were unlike structures, 1.1 eV apart."], "meanings": "An adsorption energy is from the clean slab and the free atom, and is negative where the atom binds. A barrier for hopping is the highest saddle on the lowest route that was found from the adatom's lowest site to a copy of it, less that site's energy. A structure counts as rearranged, and not as a site, if an atom of the slab has left its place, or if the adatom lies over 2 Å below where it would touch the slab from above (by covalent radii). In an exchange the adatom takes a surface atom's place, and that atom becomes the adatom. Its barrier also counts from the lowest site.", "doubts": ["Some of these results are doubtful; see the notes after them."], "energies_eV": {"barrier for hopping, in the easiest direction": {"r²SCAN+rVV10": 0.189, "PBEsol": 0.103, "RPBE": 0.149}, "barrier for hopping, in any other direction": {"r²SCAN+rVV10": 1.424, "PBEsol": 1.476, "RPBE": 1.325}, "barrier for exchange with a surface atom": {"r²SCAN+rVV10": 0.309, "PBEsol": 0.149, "RPBE": 0.169}, "adsorption energy": {"r²SCAN+rVV10": -4.079, "PBEsol": -4.71, "RPBE": -3.678}, "adsorption energy in the rearranged structure": {"r²SCAN+rVV10": -4.396}}, "agreement_between_methods": ["The barrier for hopping spans 0.086 eV among these 3 methods, or 59% of their mean size.", "The adsorption energy spans 1.032 eV among these 3 methods, or 25% of their mean size.", "Of the easiest hop and exchange, the easiest hop is lower in r²SCAN+rVV10, PBEsol and RPBE.", "They agree on the sign of each energy that more than one of them gives."], "rates_per_second": {"about": "At 25, 100, 250 and 400 °C, for crossing one copy of that saddle from the site that its barrier counts from, by transition-state theory with no tunnelling or recrossing. Every method takes r²SCAN+rVV10's prefactors, which treat the adatom alone, on a held slab, as a quantum harmonic oscillator. The prefactors haven't been checked against measurements, and an error of 0.1 eV in a barrier changes a rate 49-fold at 25 °C and 5.6-fold at 400 °C.", "hopping, in the easiest direction": {"prefactor": "2.5e12, 2.5e12, 2.5e12, 2.5e12 (from vibrations of 2.8, 4.8 and 6.0 THz at the site, and 5.6 and 5.8 THz across the saddle)", "note": "The barrier is under 3 kT from 250 °C in PBEsol, and from 400 °C in RPBE. The motion is then no longer by separate hops, and the rate is only a scale.", "r²SCAN+rVV10": "1.6e9, 7.0e9, 3.8e10, 9.6e10", "PBEsol": "4.5e10, 1.0e11, 2.5e11, 4.2e11", "RPBE": "7.5e9, 2.4e10, 9.1e10, 1.9e11", "fastest_over_slowest": "28, 15, 6.7, 4.4"}, "hopping, in any other direction": {"prefactor": "3.2e12, 3.2e12, 3.2e12, 3.2e12 (from vibrations of 2.8, 4.8 and 6.0 THz at the site, and 4.5 and 5.7 THz across the saddle)", "r²SCAN+rVV10": "2.7e-12, 1.9e-7, 6.1e-2, 6.9e1", "PBEsol": "3.6e-13, 3.7e-8, 1.9e-2, 2.8e1", "RPBE": "1.3e-10, 4.1e-6, 5.5e-1, 3.8e2", "fastest_over_slowest": "3.6e2, 1.1e2, 28, 14"}, "exchange with a surface atom": {"prefactor": "2.5e12, 2.5e12, 2.5e12, 2.5e12 (assumed to be that for hopping in the easiest direction, so these rates may be tenfold off or more)", "note": "The barrier is under 3 kT from 400 °C in PBEsol and RPBE. The motion is then no longer by separate hops, and the rate is only a scale.", "r²SCAN+rVV10": "1.5e7, 1.7e8, 2.6e9, 1.2e10", "PBEsol": "7.5e9, 2.4e10, 9.1e10, 1.9e11", "RPBE": "3.5e9, 1.3e10, 5.9e10, 1.3e11", "fastest_over_slowest": "5.1e2, 1.4e2, 35, 16"}}, "routes_in_r²SCAN+rVV10": {"barrier for hopping, in the easiest direction": "The route runs along the close-packed rows. On the corrected potential the route has 1 move, of 2.6 Å, and advances by (2.6, 0.0) Å.", "barrier for hopping, in any other direction": "The route runs across the close-packed rows. On the corrected potential the route has 1 move, of 3.7 Å, and advances by (0.0, -3.7) Å.", "barrier for exchange with a surface atom": "On the corrected potential the Cu atom that is pushed out ends 4.8 Å from where the adatom was, across the close-packed rows."}, "sites_and_saddles_in_r²SCAN+rVV10": {"lowest site": {"place": "a hollow of the trough", "nearest_neighbours_A": "1 Cu at 2.46, 2 Cu at 2.60, 2 Cu at 2.61", "height_over_the_clean_slab's_outermost_atom_A": 1.27, "most_displaced_atom_of_the_slab": "Cu, by 0.12 Å", "adatom's_Bader_charge_e": 1.05, "adatom's_Hirshfeld_moment_muB": 1.67, "cell's_moment_muB": 1.99, "change_in_the_work_function_eV": -0.54, "atoms_around_the_adatom_A": "Ti 0.00 0.00 0.00; Cu 0.00 0.00 -2.46; Cu 1.28 -1.89 -1.25; Cu 1.28 1.89 -1.25; Cu -1.29 -1.89 -1.25; Cu -1.29 1.89 -1.25; Cu 2.57 0.00 -2.28; Cu -2.58 0.00 -2.28"}, "saddle of the hop in the easiest direction": {"energy_over_the_lowest_site_eV": 0.189, "place": "a long bridge, in the trough", "nearest_neighbours_A": "2 Cu at 2.42, 2 Cu at 2.59", "height_over_the_clean_slab's_outermost_atom_A": 1.19, "most_displaced_atom_of_the_slab": "Cu, by 0.26 Å", "adatom's_Bader_charge_e": 1.05, "adatom's_Hirshfeld_moment_muB": 1.65, "cell's_moment_muB": 1.82, "change_in_the_work_function_eV": -0.5, "adatom's_rough_share_of_the_motion_along_the_path": 0.83, "atoms_around_the_adatom_A": "Ti 0.00 0.00 0.00; Cu 0.00 2.10 -1.21; Cu 0.00 -2.10 -1.21; Cu 1.28 0.00 -2.25; Cu -1.28 0.00 -2.25; Cu 2.52 -1.83 -1.15; Cu 2.52 1.83 -1.15; Cu -2.52 1.83 -1.15; Cu -2.53 -1.83 -1.15; Cu 0.00 1.85 -3.58; Cu 0.00 -1.85 -3.58"}, "saddle of the hop in another direction": {"energy_over_the_lowest_site_eV": 1.424, "place": "a short bridge, on a row", "nearest_neighbours_A": "2 Cu at 2.36", "height_over_the_clean_slab's_outermost_atom_A": 1.65, "most_displaced_atom_of_the_slab": "Cu, by 0.29 Å", "adatom's_Bader_charge_e": 0.92, "adatom's_Hirshfeld_moment_muB": 1.96, "cell's_moment_muB": 2.02, "change_in_the_work_function_eV": -0.83, "adatom's_rough_share_of_the_motion_along_the_path": 0.92, "atoms_around_the_adatom_A": "Ti 0.00 0.00 0.00; Cu 1.56 0.00 -1.77; Cu -1.56 0.00 -1.77; Cu 0.00 -1.76 -2.63; Cu 0.00 1.76 -2.63; Cu 1.29 -3.65 -1.64; Cu 1.29 3.65 -1.64; Cu -1.29 -3.65 -1.64; Cu -1.29 3.65 -1.64"}, "saddle of the exchange": {"energy_over_the_lowest_site_eV": 0.309, "nearest_neighbours_A": "1 Cu at 2.44, 1 Cu at 2.47, 1 Cu at 2.48, 1 Cu at 2.66, 1 Cu at 2.72, 1 Cu at 2.75", "height_over_the_clean_slab's_outermost_atom_A": 0.67, "most_displaced_atom_of_the_slab": "Cu, by 1.55 Å, with its neighbours 1 Cu at 2.33, 1 Cu at 2.40, 1 Cu at 2.47, 1 Ti at 2.48, 1 Cu at 2.67 Å", "adatom's_Bader_charge_e": 1.14, "adatom's_Hirshfeld_moment_muB": 1.4, "cell's_moment_muB": 1.68, "change_in_the_work_function_eV": -0.23, "adatom's_rough_share_of_the_motion_along_the_path": 0.29, "atoms_around_the_adatom_A": "Ti 0.00 0.00 0.00; Cu 1.35 0.80 -1.87; Cu -1.43 0.80 -1.85; Cu -0.20 -2.47 0.05; Cu -0.05 2.57 -0.66; Cu 2.40 -1.11 -0.64; Cu -2.42 -1.15 -0.63; Cu -0.06 -1.08 -2.89; Cu 2.54 2.55 -0.65; Cu 1.27 -2.99 -1.77; Cu -2.63 2.56 -0.65; Cu -1.41 -3.03 -1.86; Cu -0.05 2.59 -3.07; Cu 2.54 -1.12 -3.04; Cu -2.65 -1.11 -3.04"}, "end of the exchange": {"nearest_neighbours_A": "1 Cu at 2.56, 1 Cu at 2.59, 1 Cu at 2.61, 2 Cu at 2.63, 1 Cu at 2.65, 1 Cu at 2.67, 1 Cu at 2.70", "height_over_the_clean_slab's_outermost_atom_A": 0.21, "most_displaced_atom_of_the_slab": "Cu, by 2.77 Å, with its neighbours 1 Cu at 2.34, 1 Cu at 2.39, 1 Cu at 2.41, 1 Cu at 2.60, 1 Ti at 2.63 Å", "place": "in the place of the atom that it pushed out", "adatom's_Bader_charge_e": 1.25, "adatom's_Hirshfeld_moment_muB": 1.19, "cell's_moment_muB": 1.42, "change_in_the_work_function_eV": -0.16, "atoms_around_the_adatom_A": "Ti 0.00 0.00 0.00; Cu 0.04 0.07 -2.56; Cu 1.36 -1.78 -1.31; Cu -1.30 -1.78 -1.41; Cu -1.28 1.90 -1.29; Cu -1.70 -1.80 0.90; Cu 1.34 1.89 -1.29; Cu -2.66 0.14 -0.18; Cu 2.69 0.06 -0.23; Cu -0.04 -3.50 -0.15; Cu -2.56 0.08 -2.58; Cu 2.63 0.06 -2.59; Cu 0.02 3.69 -0.21"}}, "in_the_other_searches": {"PBEsol": {"lowest site": {"place": "a hollow of the trough", "nearest_neighbours_A": "1 Cu at 2.40, 2 Cu at 2.54, 2 Cu at 2.57", "size_of_the_adatom's_moment_muB": 1.31}, "saddle of the easiest hop": {"place": "a long bridge, in the trough", "nearest_neighbours_A": "2 Cu at 2.37, 2 Cu at 2.52", "size_of_the_adatom's_moment_muB": 1.05}}, "RPBE": {"lowest site": {"place": "a hollow of the trough", "nearest_neighbours_A": "1 Cu at 2.49, 1 Cu at 2.62, 1 Cu at 2.63, 2 Cu at 2.65", "size_of_the_adatom's_moment_muB": 1.57}, "saddle of the easiest hop": {"place": "a long bridge, in the trough", "nearest_neighbours_A": "2 Cu at 2.46, 2 Cu at 2.60", "size_of_the_adatom's_moment_muB": 1.44}}}, "clean_surface": {"work_function_eV": {"r²SCAN+rVV10": 4.5, "PBEsol": 4.54, "RPBE": 4.24}, "top_layer's_d_band_centre_from_the_Fermi_level_eV": {"r²SCAN+rVV10": {"Cu": -2.35}}}, "free_atom": {"moment_muB": {"r²SCAN+rVV10": 4.0, "PBEsol": 4.0, "RPBE": 3.7}, "note": "Each is that method's lowest state, while the real atom has 2 unpaired electrons (by ASE's table)."}, "notes_on_the_results": {"doubts": ["The search met a structure in which the atom has gone beneath the surface, or displaced or reacted with its atoms, and which is 0.32 eV lower in r²SCAN+rVV10, 0.62 eV lower in PBEsol and 0.56 eV lower in RPBE. So any barriers are those of a metastable adatom. In r²SCAN+rVV10 that structure is the exchange's end."]}, "run_times": ["r²SCAN+rVV10 relaxation of a bulk metal in the DFT code (1 atoms): 8 s on 8 vCPUs (AMD EPYC).", "r²SCAN+rVV10 relaxation of a clean slab (84 atoms): 434 s on 16 vCPUs (AMD EPYC).", "search for sites and paths on the learned potential PET-MAD-S v1.6.0 (85 atoms): 321 s on 8 vCPUs (Intel Xeon).", "r²SCAN+rVV10 single points that steer the search in the DFT code, 5 runs (85 atoms): 13 to 26 s each on one H100.", "search for sites and paths on the learned potential PET-OMat-S v1.0.0, corrected to the DFT points so far, 8 runs (85 atoms): 110 to 282 s each on 8 vCPUs (AMD EPYC, Intel Xeon).", "r²SCAN+rVV10 points that settle a minimum, and its search for lower states, in the DFT code, 2 runs (85 atoms): 50 to 66 s each on one H100.", "r²SCAN+rVV10 points that settle a saddle, and its search for lower states, in the DFT code, 3 runs (85 atoms): 66 to 86 s each on one H100.", "r²SCAN+rVV10 single point of a clean slab, with the search for lower states, in the DFT code (84 atoms): 837 s on 16 vCPUs (AMD EPYC).", "r²SCAN+rVV10 states of a free atom in the DFT code (1 atoms): 146 s on 8 vCPUs (AMD EPYC).", "r²SCAN+rVV10 single points for the adatom's vibrations in the DFT code, 3 runs (85 atoms): 45 to 54 s each on one H100.", "PBEsol relaxation of a bulk metal in the DFT code (1 atoms): 7 s on 8 vCPUs (AMD EPYC).", "PBEsol relaxation of a clean slab, 2 runs (84 atoms): 41 to 439 s each on 16 vCPUs (AMD EPYC).", "PBEsol single point of a clean slab, with the search for lower states, in the DFT code (84 atoms): 490 s on 16 vCPUs (AMD EPYC).", "PBEsol states of a free atom in the DFT code (1 atoms): 24 s on 8 vCPUs (AMD EPYC).", "PBEsol points that settle a minimum, and its search for lower states, in the DFT code, 2 runs (85 atoms): 37 to 42 s each on one H100.", "PBEsol points that settle a saddle, and its search for lower states, in the DFT code, 4 runs (85 atoms): 41 to 55 s each on one H100.", "PBEsol single points that steer the search in the DFT code, 2 runs (85 atoms): 18 to 25 s each on one H100.", "RPBE relaxation of a bulk metal in the DFT code (1 atoms): 6 s on 8 vCPUs (AMD EPYC).", "RPBE relaxation of a clean slab, 2 runs (84 atoms): 35 to 494 s each on 16 vCPUs (AMD EPYC).", "RPBE single point of a clean slab, with the search for lower states, in the DFT code (84 atoms): 509 s on 16 vCPUs (AMD EPYC).", "RPBE states of a free atom in the DFT code (1 atoms): 65 s on 8 vCPUs (AMD EPYC).", "RPBE points that settle a minimum, and its search for lower states, in the DFT code, 2 runs (85 atoms): 32 to 33 s each on one H100.", "RPBE points that settle a saddle, and its search for lower states, in the DFT code, 4 runs (85 atoms): 50 to 72 s each on one H100.", "RPBE single points that steer the search in the DFT code (85 atoms): 17 s on one H100."]}